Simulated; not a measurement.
{"formula": "Sc3CuAg2", "space_group": "P4/mmm", "property": "optical response and colour of a metal", "method": {"name": "r²SCAN", "program": "dft", "known_error": "In our tests on 21 metals, its reflectance near 633 nm missed the measured one by 4 percentage points in the median, but by 19 to 28 in copper, TiN and AuAl₂, and in an earlier test by 38 in VN."}, "notes": ["The spectrum is that of independent particles, without local fields or spin–orbit coupling. The free electrons' damping isn't calculated, but taken as 0.1 eV. The transitions between bands are smeared by 0.1 eV, and their lifetimes, which would smooth peaks and dips, are left out.", "A reflectance is a flat surface's at normal incidence, and the colour is that of its mirror reflection in daylight. They and ε are means over polarisations. The film is free-standing and has that mean ε, and the sunlight is AM1.5G. The sphere is far smaller than the wavelength, and a value for a range is a mean over photon energy. The dip is the lowest clear local minimum from 390 to 750 nm, and its place is only rough.", "r²SCAN puts the filled d bands of Ag too high, so any transitions from them begin too low, in a true metal by some tenths of an eV.", "The lowest plasmon is taken as the first energy at which ε₁ rises through zero with an ε₂ under 2, or under 5 if that zero is sharp. The strongest peak of energy loss can lie far higher. Over 8 eV ε₁ often grazes zero, so the plasmon can be many eV wide, and another zero could have counted. Its energy hasn't been tested against measurement."], "structure": {"cell": {"a": 3.328, "c": 10.247}, "sites": [["Sc", "1a", 0, 0, 0], ["Sc", "2g", 0, 0, 0.3471], ["Cu", "1d", 0.5, 0.5, 0.5], ["Ag", "2h", 0.5, 0.5, 0.1729]], "relaxed_in": "r²SCAN", "starting_structure": "a calculated one from the Alexandria database"}, "values": {"unscreened_plasma_energy_of_free_electrons_eV": 4.96, "least_unscreened_plasma_energy_over_polarisations_eV": 4.89, "polarisation_of_plasmon_and_onset": "none, as they are those of the mean ε", "lowest_plasmon_eV": 11.56, "interband_onset_eV": null, "reflectance_percent": {"450 nm": 35, "550 nm": 34, "633 nm": 46, "650 nm": 48}, "permittivity_at_633_nm": {"ε1": -2.5, "ε2": 7.0}, "dip_in_reflectance": {"wavelength_nm": 510, "reflectance_percent": 31}, "interband_ε2": {"0.5 eV": 75, "0.75 eV": 24, "1 eV": 9.9, "1.25 eV": 8.2, "1.5 eV": 7.1, "2 eV": 6.6, "3 eV": 8.0, "5 eV": 7.0}, "plasmonic_quality_−ε1/ε2_at_633_nm": 0.36, "colour_CIELAB": {"L*": 67, "a*": 10, "b*": 2, "C*": 11}, "sunlight_absorbed_by_an_opaque_piece_percent": 41, "daylight_through_a_10_nm_film_percent": 53, "width_of_hyperbolic_range_eV": 0.0, "absorption_of_a_small_sphere_in_water_um2_per_um3": {"400 to 700 nm": 27, "700 to 1350 nm": 9.7}, "mean_interband_ε2_from_800_to_2500_nm": 19}, "ground_state": {"method": "r²SCAN", "program": "dft", "energy_above_hull_meV_per_atom": 4, "magnetic_order": "none"}, "notes_on_the_results": {"notes": ["The free electrons' plasma energy is 4.96 eV (5.0 across c and 4.9 along c). The mean ε₁ first rises through zero at 2.25 eV, but with an ε₂ of 6.3 that is too damped to count as a plasmon. The lowest zero that is sharp, or has little loss, is the plasmon at 11.56 eV.", "Up to 8 eV, the mean ε₂ of the transitions between bands has local peaks of 8.3 at 2.8 eV and 11 at 6.5 eV. It is already over 1 at 0.3 eV, the lowest energy that is looked at, so no onset is given. A clear window, in which it stays under 1 just above the plasmon, is looked for only where the plasmon lies under 5 eV.", "Between 0.5 and 5 eV, a small sphere of it in water absorbs with its most prominent peak at 4.04 eV, where its cross-section for each volume is 57 μm² per μm³ and ε is −0.54 + 5.4i for the polarisation that absorbs most. The sphere's plasmon needs ε₁ near −3.5 and a small ε₂.", "From 3.79 eV to 4.09 eV, ε₁ is negative for one polarisation and positive for another, and that is the widest of several such stretches. But to count as hyperbolic it has to be larger in size than ε₂ in both, and no such range is 0.05 eV wide. Within that stretch it comes nearest at 4.00 eV, where ε is −0.80 + 5.9i across c and 0.77 + 5.9i along c."]}, "run_times": {"this_property": ["r²SCAN single point with independent-particle optics (6 atoms, 486 k-points, 49 empty bands, k·p interpolation between the k-points): 7.8 min on 4 vCPUs (AMD EPYC)."]}}